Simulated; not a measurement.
{"subject": "A step of wet etching: the Si–Si bond of SiF₃–Si(SiH₃)₂GeH₃, attacked in water by HF₂⁻, with 3 further water molecules", "context": "The cluster is a free molecule that stands for one site of SiGe, with no lattice to hold it. The etchant is met in buffered and dilute HF. Clusters and etchants are crossed systematically, so this needn't be a workable etch, and one step's rate isn't a film's etch rate.", "cluster_smiles": "F[Si:1](F)(F)[Si:2]([SiH3])([SiH3])[GeH3]", "etchant_smiles": "[F-:3].F", "numbered_atoms": "1 is the centre, 2 leaves it, and 3 or an atom like it attacks. Protons on N, O, S and halogens are free to move, so the names are of the starting forms.", "total_charge": -1, "method": {"search": "A learned potential (OrbMol-v2), with a correction for the solvent that we fitted to DFT, searched at random for the complexes, intermediates and saddles, with protons passing directly or by way of the other molecules. It kept only paths on which the named etchant breaks the named bond, though a water may bind the centre too, and which leave the cluster's other bonds whole. So an attack by another of the molecules, on another bond or on a capping group may be faster. Most of that search ran on a quicker network that we taught to copy the potential, which then refined the lowest. All structures are closed shells, so no path by way of radicals, or of the solid's own electrons and holes, was searched.", "structures_and_vibrations": "B3LYP-D4 in PySCF, in a C-PCM continuum of water with SMD's radii (but at least 2 Å for metals), then converged the lowest candidates, followed each saddle downhill to both its ends by relaxations in short steps, and gave the vibrations, by differences of its forces. Its basis is def2-SVP on H to F, and def2-TZVP on heavier atoms without the main groups' f functions, with diffuse functions on N, chalcogens and halogens. Every structure, vibration and energy here is from DFT or beyond. ", "energies": "Final energies are single points by PySCF, in the def2-TZVPD basis with density fitting, in SMD's continuum of water at 25 °C, with SMD18's radii for Br and I and at least 2 Å for each metal. Elements past Kr have def2's scalar-relativistic core potentials, and there is no other relativity, no spin–orbit coupling and no counterpoise correction. The second continuum is C-PCM, with 1.2 times the van der Waals radii (1.32 Å for H, and at least 2.4 Å for metals) and no surface tensions. The values in a vacuum are on the same structures. There most ions with two or more negative charges don't bind their last electrons, which only the basis holds in. CCSD(T) is a composite estimate of its basis limit in a vacuum, with ωB97M-V's solvation energy added: Hartree–Fock in quadruple zeta, MP2's correlation extrapolated from triple and quadruple zeta (both by PySCF), and Psi4's DLPNO-CCSD(T) less its local MP2 in triple zeta, with its normal cut-offs, but for a tight one on pairs and looser ones on triples. The bases are jun-cc-pV(n+d)Z for H, B to F and Al to Cl, cc-pwCVnZ for the d block, and aug-cc-pwCVnZ less its highest diffuse shell for the heavier p block, with core potentials from Cu on. The d block's outer cores and the heavier p block's d shells are correlated, and other cores are frozen. On 14 small reactions of ours, the local approximation was 0.014 eV (0.6% of their mean size) from canonical CCSD(T) on average, and at most 0.04 eV (3%), and bound every complex a little too weakly.", "charges_and_bond_orders": "Charges, Wiberg's bond orders (both in intrinsic atomic orbitals) and frontier levels are ωB97M-V's in SMD. Atoms are numbered by their lines in that point's own structure, and angles are in degrees.", "free_energies": "A free energy adds to each method's energy the zero-point and thermal terms of a rigid rotor and harmonic oscillator, with Grimme's free-rotor entropy for soft modes, at 1 mol/L. Each state is the lowest arrangement that was found for it, with no symmetry number or entropy of conformers, so values are for one bond. Changes of conformer and of hydrogen bonds, the moves of protons away from an intermediate's centre or within the reactants' and products' complexes, and a metal's uptake of water are all taken to be fast.", "barriers_and_rates": "The barrier is the largest rise in free energy along the path, from the separate reactants, their complex, or any intermediate that is reached before that rise's top. B3LYP-D4, with estimated thermal terms, judges which minima off the path are so reached. But where such a minimum seemed deep enough to raise the barrier, and its way in lay within about 30 kJ/mol of that top, ωB97M-V at 25 °C settles it for all methods. Every method's barrier is along the path that is lowest by ωB97M-V, which needn't be its own lowest. Rates are Eyring's, with no tunnelling or recrossing. The continuum is that of pure water at 25 °C at every temperature, which is a rough stand-in for a hot or concentrated bath, and its own entropy is counted in the energy. Bringing molecules together costs a gas's entropy here, so a barrier from the separate reactants probably grows too fast with temperature, by roughly 15 kJ/mol in 100 K, and these rates give no reliable activation energy."}, "known_errors": "These calculations missed their check against measurements, in every method. On 31 measured rates of molecules in water, ωB97M-V's barriers are 13 kJ/mol (17%) off on average, which is over a hundredfold in rate. It orders 49 of 53 clearly different pairs of molecules' rates rightly, but its differences are about as far off as the measured ones are large. Against 19 etch rates of Si, Ge and their compounds, each taken as one site's barrier, it's 27 kJ/mol (30%) off, and orders only 16 of 21 clear pairs rightly, so it doesn't predict selectivities. Its 22 activation energies are 30 kJ/mol (51%) too low on average. No molecule tested an oxidation, fluoride's attack on Si, or any bond of Si or Ge but Si–O, and nothing tested HfO₂, ZrO₂, a low-k film or any III–V compound but AlN. For Si–Si and Si–H bonds, ωB97M-V's barriers are 4 kJ/mol (5%) off on average against five etch rates of silicon, in baths with no oxidant. In our own tests, three new searches in place of the one, with an earlier and less thorough way of following them up, moved 102 barriers by 4 kJ/mol (6%) on average, 13 of them by over 10, and by at most 26. Converging and vibrating the structures again in a triple-zeta basis on every atom moved 21 smaller cases' barriers by 1.2 kJ/mol (1.4%) on average, and by at most 4. The forces leave out the grid's response. Adding it, on a finer grid, moved 34 structures' free energies by 0.3 kJ/mol on average (0.4% of a typical barrier), and by at most 3.", "separate_reactants": {"about": "The zero of every level is the cluster alone at 1 mol/L, and the etchant together with its waters at 1 mol/L, each in the continuum. The etchant's waters are arranged as in a further search, for forms with fewer hydrogen bonds, whose softer vibrations lower the free energy. ", "cluster": {"centre": "Si2", "centre's_charge": 1.72, "centre's_neighbours": [{"atoms": "Si2–Si5", "group": "Si(Ge)(Si)(Si), which leaves", "length_ang": 2.313, "bond_order": 0.93, "charge": -0.25}, {"atoms": "Si2–F1", "group": "F", "length_ang": 1.606, "bond_order": 0.65, "charge": -0.57, "hydrogen_bonds_accepted": 0, "angle_from_the_leaving_atom": 114}, {"atoms": "Si2–F3", "group": "F", "length_ang": 1.606, "bond_order": 0.65, "charge": -0.57, "hydrogen_bonds_accepted": 0, "angle_from_the_leaving_atom": 115}, {"atoms": "Si2–F4", "group": "F", "length_ang": 1.606, "bond_order": 0.65, "charge": -0.57, "hydrogen_bonds_accepted": 0, "angle_from_the_leaving_atom": 114}], "highest_filled_eV": -9.889, "lowest_empty_eV": 0.797, "imaginary_modes_counted_as_real_per_cm": ["20i"]}, "etchant_with_its_waters": {"molecules": "HF₂⁻ + 3 H₂O", "highest_filled_eV": -11.33, "imaginary_modes_counted_as_real_per_cm": ["52i"]}}, "mechanism": "associative: the centre takes a new group, and the bond breaks afterwards", "lowest_path_found": [{"point": "the reactants' complex", "molecules": "GeSi₄H₉F₃ + HF₂⁻ + 3 H₂O", "free_energy_at_25_C_kJ_per_mol": {"ωB97M-V": 26.3, "PBE0-D3(BJ)": 34.6, "r²SCAN-D4": 23.7, "LC-ωPBE-D3(BJ)": 35.3, "ωB97M-V in C-PCM": 25.9}, "energy_without_thermal_terms_by_ωB97M-V_kJ_per_mol": -44.1, "centre": "Si2", "centre's_charge": 1.69, "centre's_neighbours": [{"atoms": "Si2–Si5", "group": "Si(Ge)(Si)(Si), which leaves", "length_ang": 2.317, "bond_order": 0.92, "charge": -0.2}, {"atoms": "Si2–F1", "group": "F", "length_ang": 1.61, "bond_order": 0.64, "charge": -0.57, "hydrogen_bonds_accepted": 0, "angle_from_the_leaving_atom": 120}, {"atoms": "Si2–F3", "group": "F", "length_ang": 1.634, "bond_order": 0.6, "charge": -0.6, "hydrogen_bonds_accepted": 0, "angle_from_the_leaving_atom": 106}, {"atoms": "Si2–F4", "group": "F", "length_ang": 1.61, "bond_order": 0.64, "charge": -0.57, "hydrogen_bonds_accepted": 0, "angle_from_the_leaving_atom": 120}]}, {"point": "held point 1", "what": "No clearly lower saddle was found for this part, in which Si2–F9 forms. So B3LYP-D4 held that bond at a series of lengths, and relaxed each structure from its neighbour, starting from an arrangement that the learned potential had searched for. This is that scan's highest point.", "scan's_lengths_ang": [1.79, 1.94, 2.1, 2.27, 2.43, 2.59, 2.75], "scan's_B3LYP-D4_energies_above_a_minimum_with_the_bond_whole_kJ_per_mol": [19.0, 21.7, 28.3, 33.3, 35.0, 35.6, 36.8], "free_energy_at_25_C_kJ_per_mol": {"ωB97M-V": 31.5, "PBE0-D3(BJ)": 38.2, "r²SCAN-D4": 28.5, "LC-ωPBE-D3(BJ)": 39.4, "ωB97M-V in C-PCM": 33.5}, "energy_without_thermal_terms_by_ωB97M-V_kJ_per_mol": -40.6, "centre": "Si2", "centre's_charge": 1.7, "centre's_neighbours": [{"atoms": "Si2–Si5", "group": "Si(Ge)(Si)(Si), which leaves", "length_ang": 2.315, "bond_order": 0.93, "charge": -0.21}, {"atoms": "Si2–F1", "group": "F", "length_ang": 1.608, "bond_order": 0.64, "charge": -0.57, "hydrogen_bonds_accepted": 0, "angle_from_the_leaving_atom": 117}, {"atoms": "Si2–F3", "group": "F", "length_ang": 1.621, "bond_order": 0.62, "charge": -0.59, "hydrogen_bonds_accepted": 0, "angle_from_the_leaving_atom": 110}, {"atoms": "Si2–F4", "group": "F", "length_ang": 1.606, "bond_order": 0.65, "charge": -0.57, "hydrogen_bonds_accepted": 0, "angle_from_the_leaving_atom": 118}, {"atoms": "Si2–F9", "group": "F", "length_ang": 2.747, "bond_order": 0.07, "charge": -0.62, "hydrogen_bonds_accepted": 2, "angle_from_the_leaving_atom": 71}]}, {"point": "intermediate 1", "what": "an adduct", "molecules": "GeSi₄H₉F₄⁻ + HF + 3 H₂O", "free_energy_at_25_C_kJ_per_mol": {"ωB97M-V": -6.1, "PBE0-D3(BJ)": -3.6, "r²SCAN-D4": -8.4, "LC-ωPBE-D3(BJ)": -1.7, "ωB97M-V in C-PCM": -8.3}, "energy_without_thermal_terms_by_ωB97M-V_kJ_per_mol": -84.5, "centre": "Si2", "centre's_charge": 1.73, "centre's_neighbours": [{"atoms": "Si2–Si5", "group": "Si(Ge)(Si)(Si), which leaves", "length_ang": 2.346, "bond_order": 0.86, "charge": -0.24}, {"atoms": "Si2–F1", "group": "F", "length_ang": 1.658, "bond_order": 0.57, "charge": -0.58, "hydrogen_bonds_accepted": 1, "angle_from_the_leaving_atom": 125}, {"atoms": "Si2–F3", "group": "F", "length_ang": 1.64, "bond_order": 0.6, "charge": -0.6, "hydrogen_bonds_accepted": 0, "angle_from_the_leaving_atom": 123}, {"atoms": "Si2–F4", "group": "F", "length_ang": 1.705, "bond_order": 0.51, "charge": -0.64, "hydrogen_bonds_accepted": 0, "angle_from_the_leaving_atom": 91}, {"atoms": "Si2–F9", "group": "F", "length_ang": 1.735, "bond_order": 0.47, "charge": -0.62, "hydrogen_bonds_accepted": 1, "angle_from_the_leaving_atom": 92}]}, {"point": "saddle 1", "what": "Between the two ends of its descents, Si2–F9 forms and H24 moves from F9 to O12.", "unstable_mode_per_cm": "126i", "that_mode_mostly_changes": ["Si2–F9", "O12–H24"], "free_energy_at_25_C_kJ_per_mol": {"ωB97M-V": 12.2, "PBE0-D3(BJ)": 23.2, "r²SCAN-D4": 5.8, "LC-ωPBE-D3(BJ)": 24.7, "ωB97M-V in C-PCM": 10.2}, "energy_without_thermal_terms_by_ωB97M-V_kJ_per_mol": -69.1, "centre": "Si2", "centre's_charge": 1.72, "centre's_neighbours": [{"atoms": "Si2–Si5", "group": "Si(Ge)(Si)(Si), which leaves", "length_ang": 2.367, "bond_order": 0.82, "charge": -0.2}, {"atoms": "Si2–F1", "group": "F", "length_ang": 1.728, "bond_order": 0.48, "charge": -0.61, "hydrogen_bonds_accepted": 1, "angle_from_the_leaving_atom": 90}, {"atoms": "Si2–F3", "group": "F", "length_ang": 1.694, "bond_order": 0.52, "charge": -0.64, "hydrogen_bonds_accepted": 0, "angle_from_the_leaving_atom": 91}, {"atoms": "Si2–F4", "group": "F", "length_ang": 1.658, "bond_order": 0.56, "charge": -0.62, "hydrogen_bonds_accepted": 0, "angle_from_the_leaving_atom": 104}, {"atoms": "Si2–F9", "group": "FH", "length_ang": 2.388, "bond_order": 0.14, "charge": -0.57, "hydrogen_bonds_accepted": 0, "angle_from_the_leaving_atom": 80}, {"atoms": "Si2–F10", "group": "F", "length_ang": 1.681, "bond_order": 0.55, "charge": -0.59, "hydrogen_bonds_accepted": 1, "angle_from_the_leaving_atom": 159}], "other_changing_bonds": [{"atoms": "F9–H24", "length_ang": 1.091, "bond_order": 0.46}, {"atoms": "O12–H24", "length_ang": 1.272, "bond_order": 0.37}]}, {"point": "intermediate 2", "what": "an adduct", "molecules": "GeSi₄H₉F₅²⁻ + H₃O⁺ + 2 H₂O", "free_energy_at_25_C_kJ_per_mol": {"ωB97M-V": -5.0, "PBE0-D3(BJ)": 6.4, "r²SCAN-D4": -13.6, "LC-ωPBE-D3(BJ)": 9.1, "ωB97M-V in C-PCM": 1.6}, "energy_without_thermal_terms_by_ωB97M-V_kJ_per_mol": -100.0, "centre": "Si2", "centre's_charge": 1.76, "centre's_neighbours": [{"atoms": "Si2–Si5", "group": "Si(Ge)(Si)(Si), which leaves", "length_ang": 2.412, "bond_order": 0.73, "charge": -0.23}, {"atoms": "Si2–F1", "group": "F", "length_ang": 1.705, "bond_order": 0.5, "charge": -0.65, "hydrogen_bonds_accepted": 0, "angle_from_the_leaving_atom": 94}, {"atoms": "Si2–F3", "group": "F", "length_ang": 1.707, "bond_order": 0.5, "charge": -0.65, "hydrogen_bonds_accepted": 0, "angle_from_the_leaving_atom": 93}, {"atoms": "Si2–F4", "group": "F", "length_ang": 1.748, "bond_order": 0.45, "charge": -0.62, "hydrogen_bonds_accepted": 1, "angle_from_the_leaving_atom": 90}, {"atoms": "Si2–F9", "group": "F", "length_ang": 1.729, "bond_order": 0.49, "charge": -0.61, "hydrogen_bonds_accepted": 1, "angle_from_the_leaving_atom": 176}, {"atoms": "Si2–F10", "group": "F", "length_ang": 1.78, "bond_order": 0.43, "charge": -0.6, "hydrogen_bonds_accepted": 1, "angle_from_the_leaving_atom": 89}]}, {"point": "saddle 2", "what": "Between the two ends of its descents, Si2–Si5 breaks.", "unstable_mode_per_cm": "37i", "that_mode_mostly_changes": ["Si2–Si5"], "free_energy_at_25_C_kJ_per_mol": {"ωB97M-V": 21.9, "PBE0-D3(BJ)": 30.9, "r²SCAN-D4": 13.1, "LC-ωPBE-D3(BJ)": 51.5, "ωB97M-V in C-PCM": 31.9}, "energy_without_thermal_terms_by_ωB97M-V_kJ_per_mol": -66.3, "centre": "Si2", "centre's_charge": 2.04, "centre's_neighbours": [{"atoms": "Si2–Si5", "group": "Si(Ge)(Si)(Si), which leaves", "length_ang": 3.322, "bond_order": 0.14, "charge": -0.46}, {"atoms": "Si2–F1", "group": "F", "length_ang": 1.679, "bond_order": 0.53, "charge": -0.59, "hydrogen_bonds_accepted": 1, "angle_from_the_leaving_atom": 79}, {"atoms": "Si2–F3", "group": "F", "length_ang": 1.656, "bond_order": 0.57, "charge": -0.62, "hydrogen_bonds_accepted": 0, "angle_from_the_leaving_atom": 82}, {"atoms": "Si2–F4", "group": "F", "length_ang": 1.679, "bond_order": 0.54, "charge": -0.6, "hydrogen_bonds_accepted": 1, "angle_from_the_leaving_atom": 90}, {"atoms": "Si2–F9", "group": "F", "length_ang": 1.657, "bond_order": 0.56, "charge": -0.62, "hydrogen_bonds_accepted": 0, "angle_from_the_leaving_atom": 74}, {"atoms": "Si2–F10", "group": "F", "length_ang": 1.632, "bond_order": 0.58, "charge": -0.61, "hydrogen_bonds_accepted": 0, "angle_from_the_leaving_atom": 172}], "other_imaginary_modes_counted_as_real_per_cm": ["20i"]}, {"point": "intermediate 3", "what": "an intermediate with the bond broken and a new group on the centre", "molecules": "SiF₅⁻ + GeSi₃H₉⁻ + H₃O⁺ + 2 H₂O", "free_energy_at_25_C_kJ_per_mol": {"ωB97M-V": 2.2, "PBE0-D3(BJ)": 6.0, "r²SCAN-D4": -11.3, "LC-ωPBE-D3(BJ)": 27.8, "ωB97M-V in C-PCM": 2.3}, "energy_without_thermal_terms_by_ωB97M-V_kJ_per_mol": -76.3, "centre": "Si2", "centre's_charge": 2.1, "centre's_neighbours": [{"atoms": "Si2–Si5", "group": "Si(Ge)(Si)(Si), which leaves", "length_ang": 4.646, "bond_order": 0, "charge": -0.42}, {"atoms": "Si2–F1", "group": "F", "length_ang": 1.634, "bond_order": 0.59, "charge": -0.58, "hydrogen_bonds_accepted": 1, "angle_from_the_leaving_atom": 63}, {"atoms": "Si2–F3", "group": "F", "length_ang": 1.623, "bond_order": 0.61, "charge": -0.59, "hydrogen_bonds_accepted": 0, "angle_from_the_leaving_atom": 59}, {"atoms": "Si2–F4", "group": "F", "length_ang": 1.707, "bond_order": 0.5, "charge": -0.6, "hydrogen_bonds_accepted": 1, "angle_from_the_leaving_atom": 76}, {"atoms": "Si2–F9", "group": "F", "length_ang": 1.665, "bond_order": 0.56, "charge": -0.63, "hydrogen_bonds_accepted": 0, "angle_from_the_leaving_atom": 104}, {"atoms": "Si2–F10", "group": "F", "length_ang": 1.624, "bond_order": 0.61, "charge": -0.6, "hydrogen_bonds_accepted": 0, "angle_from_the_leaving_atom": 165}], "imaginary_modes_counted_as_real_per_cm": ["41i"]}, {"point": "saddle 3", "what": "Between the two ends of its descents, H27 moves from O13 to Si5.", "unstable_mode_per_cm": "663i", "that_mode_mostly_changes": ["O13–H27", "Si5–H27"], "free_energy_at_25_C_kJ_per_mol": {"ωB97M-V": -0.4, "PBE0-D3(BJ)": 3.0, "r²SCAN-D4": -16.6, "LC-ωPBE-D3(BJ)": 22.9, "ωB97M-V in C-PCM": -1.0}, "energy_without_thermal_terms_by_ωB97M-V_kJ_per_mol": -72.1, "note": "By ωB97M-V, with the thermal terms, it lies under a neighbouring minimum, and so is no barrier from that side.", "centre": "Si2", "centre's_charge": 2.1, "centre's_neighbours": [{"atoms": "Si2–Si5", "group": "Si(Ge)(Si)(Si), which leaves", "length_ang": 5.321, "bond_order": 0, "charge": -0.36}, {"atoms": "Si2–F1", "group": "F", "length_ang": 1.639, "bond_order": 0.58, "charge": -0.58, "hydrogen_bonds_accepted": 1, "angle_from_the_leaving_atom": 69}, {"atoms": "Si2–F3", "group": "F", "length_ang": 1.691, "bond_order": 0.52, "charge": -0.61, "hydrogen_bonds_accepted": 1, "angle_from_the_leaving_atom": 36}, {"atoms": "Si2–F4", "group": "F", "length_ang": 1.626, "bond_order": 0.61, "charge": -0.6, "hydrogen_bonds_accepted": 0, "angle_from_the_leaving_atom": 76}, {"atoms": "Si2–F9", "group": "F", "length_ang": 1.67, "bond_order": 0.55, "charge": -0.64, "hydrogen_bonds_accepted": 0, "angle_from_the_leaving_atom": 143}, {"atoms": "Si2–F10", "group": "F", "length_ang": 1.627, "bond_order": 0.61, "charge": -0.6, "hydrogen_bonds_accepted": 0, "angle_from_the_leaving_atom": 126}], "other_changing_bonds": [{"atoms": "Si5–H27", "length_ang": 1.917, "bond_order": 0.43}, {"atoms": "O13–H27", "length_ang": 1.174, "bond_order": 0.47}]}, {"point": "the products' complex", "molecules": "SiH₂OF₅⁻ + GeSi₃H₁₀ + 2 H₂O", "free_energy_at_25_C_kJ_per_mol": {"ωB97M-V": -133.0, "PBE0-D3(BJ)": -101.7, "r²SCAN-D4": -129.9, "LC-ωPBE-D3(BJ)": -112.3, "ωB97M-V in C-PCM": -129.3}, "energy_without_thermal_terms_by_ωB97M-V_kJ_per_mol": -218.1, "centre": "Si2", "centre's_charge": 2.01, "centre's_neighbours": [{"atoms": "Si2–Si5", "group": "SiH(Ge)(Si)(Si), which leaves", "length_ang": 4.883, "bond_order": 0, "charge": 0.04}, {"atoms": "Si2–F1", "group": "F", "length_ang": 1.685, "bond_order": 0.52, "charge": -0.65, "hydrogen_bonds_accepted": 0}, {"atoms": "Si2–F3", "group": "F", "length_ang": 1.686, "bond_order": 0.52, "charge": -0.65, "hydrogen_bonds_accepted": 0}, {"atoms": "Si2–F4", "group": "F", "length_ang": 1.716, "bond_order": 0.48, "charge": -0.6, "hydrogen_bonds_accepted": 1}, {"atoms": "Si2–F9", "group": "F", "length_ang": 1.678, "bond_order": 0.54, "charge": -0.64, "hydrogen_bonds_accepted": 0}, {"atoms": "Si2–F10", "group": "F", "length_ang": 1.688, "bond_order": 0.52, "charge": -0.65, "hydrogen_bonds_accepted": 0}, {"atoms": "Si2–O13", "group": "OH₂", "length_ang": 1.912, "bond_order": 0.38, "charge": -0.69, "hydrogen_bonds_accepted": 0}], "imaginary_modes_counted_as_real_per_cm": ["47i"]}], "barrier": {"at_25_C_kJ_per_mol": {"ωB97M-V": 31.5, "PBE0-D3(BJ)": 38.2, "r²SCAN-D4": 28.5, "LC-ωPBE-D3(BJ)": 53.1, "ωB97M-V in C-PCM": 40.2}, "range_over_the_methods_kJ_per_mol": 24.6, "that_range_as_percent_of_ωB97M-V's_barrier": 78, "by_ωB97M-V_it_runs": "from the separate reactants to held point 1", "its_parts_by_ωB97M-V_kJ_per_mol": {"energy_in_a_vacuum": -74.4, "the_continuum": 33.8, "zero_point_energy": 8.5, "thermal_enthalpy": -4.4, "minus_T_times_entropy": 68.0}, "the_same_rise_by_the_structures'_B3LYP-D4_kJ_per_mol": 38.2}, "rates": [{"celsius": 25, "barrier_by_ωB97M-V_kJ_per_mol": 31.5, "log10_of_the_rate_per_second_with_1_mol_per_L_of_etchant": {"ωB97M-V": 7.3, "PBE0-D3(BJ)": 6.1, "r²SCAN-D4": 7.8, "LC-ωPBE-D3(BJ)": 3.5, "ωB97M-V in C-PCM": 5.7}, "log10_of_the_dilute_rate_constant_from_the_separate_reactants_by_ωB97M-V_L_per_mol_s": 7.3}, {"celsius": 80, "barrier_by_ωB97M-V_kJ_per_mol": 43.5, "log10_of_the_rate_per_second_with_1_mol_per_L_of_etchant": {"ωB97M-V": 6.4, "PBE0-D3(BJ)": 5.4, "r²SCAN-D4": 6.9, "LC-ωPBE-D3(BJ)": 3.2, "ωB97M-V in C-PCM": 6.1}}], "other_minima": [{"point": "intermediate 4", "what": "an adduct", "molecules": "GeSi₄H₁₁OF₄⁻ + HF + 2 H₂O", "free_energy_at_25_C_kJ_per_mol": {"ωB97M-V": 6.0, "PBE0-D3(BJ)": 16.0, "r²SCAN-D4": -1.6, "LC-ωPBE-D3(BJ)": 16.1, "ωB97M-V in C-PCM": 5.5}, "energy_without_thermal_terms_by_ωB97M-V_kJ_per_mol": -82.6, "centre": "Si2", "centre's_charge": 1.71, "centre's_neighbours": [{"atoms": "Si2–Si5", "group": "Si(Ge)(Si)(Si), which leaves", "length_ang": 2.382, "bond_order": 0.78, "charge": -0.22}, {"atoms": "Si2–F1", "group": "F", "length_ang": 1.719, "bond_order": 0.48, "charge": -0.61, "hydrogen_bonds_accepted": 1, "angle_from_the_leaving_atom": 95}, {"atoms": "Si2–F3", "group": "F", "length_ang": 1.697, "bond_order": 0.51, "charge": -0.64, "hydrogen_bonds_accepted": 0, "angle_from_the_leaving_atom": 95}, {"atoms": "Si2–F4", "group": "F", "length_ang": 1.699, "bond_order": 0.51, "charge": -0.64, "hydrogen_bonds_accepted": 0, "angle_from_the_leaving_atom": 97}, {"atoms": "Si2–F9", "group": "F", "length_ang": 1.736, "bond_order": 0.47, "charge": -0.61, "hydrogen_bonds_accepted": 1, "angle_from_the_leaving_atom": 93}, {"atoms": "Si2–O13", "group": "OH₂", "length_ang": 1.968, "bond_order": 0.36, "charge": -0.68, "hydrogen_bonds_accepted": 0, "angle_from_the_leaving_atom": 178}], "imaginary_modes_counted_as_real_per_cm": ["13i"]}], "net_reaction": {"about": "That bond's reaction with the neutral reagent, between separate molecules in the continuum with no explicit water, each at 1 mol/L but for water, which is pure. Against eight measured equilibria, ωB97M-V's net reactions are 28 kJ/mol (109%) too favourable for the four in which HF replaces a borate's OH, and 6 (47%) off on average for the rest. Against the NBS tables (Wagman et al., J. Phys. Chem. Ref. Data 11, Suppl. 2, 1982), ωB97M-V in SMD hydrates a lone HF 14 kJ/mol (43%) too weakly, and a water 4 kJ/mol (16%) too strongly, which by itself makes the side with HF too high.", "smiles": "F + F[Si](F)(F)[Si]([SiH3])([SiH3])[GeH3] >> F[Si](F)(F)F + [SiH3][SiH]([SiH3])[GeH3]", "free_energy_at_25_C_kJ_per_mol": {"ωB97M-V": -116.0, "PBE0-D3(BJ)": -97.9, "r²SCAN-D4": -117.5, "LC-ωPBE-D3(BJ)": -99.7, "CCSD(T)": -120.2, "ωB97M-V in C-PCM": -120.4}, "energy_without_thermal_terms_by_ωB97M-V_kJ_per_mol": -103.8}, "other_saddles_or_held_points": {"about": "These are the structures' own B3LYP-D4 energies, with no thermal terms, above the reactants' complex. None is on the paths above.", "list": [{"between": ["the products' complex", "a side reaction's product"], "is_a_saddle": true, "energy_kJ_per_mol": -51.0, "changing_bonds_ang": ["Si–F 2.21", "F–H 1.09", "F–H 1.17", "O–H 1.27", "O–H 1.18"]}, {"between": ["intermediate 4", "intermediate 1"], "is_a_saddle": true, "energy_kJ_per_mol": -10.2, "changing_bonds_ang": ["Si–O 2.91"]}, {"between": ["the products' complex", "an intermediate with the bond broken and a new group on the centre"], "is_a_saddle": true, "energy_kJ_per_mol": 12.9, "changing_bonds_ang": ["Si–H 1.95", "O–H 1.14"]}, {"between": ["an intermediate with the bond broken and a new group on the centre", "an intermediate with the bond broken and a new group on the centre"], "is_a_saddle": true, "energy_kJ_per_mol": 23.5, "changing_bonds_ang": ["O–H 1.24", "O–H 1.18"]}, {"between": ["the products' complex", "an intermediate with the bond broken and a new group on the centre"], "is_a_saddle": true, "energy_kJ_per_mol": 29.0, "changing_bonds_ang": ["Si–H 2.88"]}, {"between": ["the products' complex", "an intermediate with the bond broken and a new group on the centre"], "is_a_saddle": true, "energy_kJ_per_mol": 30.9, "changing_bonds_ang": ["Si–O 2.97", "F–H 1.00", "O–H 1.44"]}, {"between": ["intermediate 4", "an intermediate with the bond broken and a new group on the centre"], "is_a_saddle": true, "energy_kJ_per_mol": 32.8, "changing_bonds_ang": ["Si–Si 3.25"]}, {"between": ["the products' complex", "intermediate 4"], "is_a_saddle": true, "energy_kJ_per_mol": 33.8, "changing_bonds_ang": ["Si–Si 3.39", "F–H 1.03", "O–H 1.43", "O–H 1.38", "O–H 1.06"]}]}, "starts_in_the_search": 8308, "doubts": ["Some of these results are doubtful; see the notes after them."], "series": ["SiF₃ bound to a larger piece of Si or SiGe, in which what changes is the group that leaves", "SiF₃–Si(SiH₃)₂GeH₃ with each etchant"], "structures_ang": {"the separate cluster": ["F 0.516 -2.993 -0.996", "Si -0.674 -1.929 -0.809", "F -1.766 -2.699 0.082", "F -1.349 -1.820 -2.262", "Si 0.023 0.099 0.058", "Si -1.911 1.394 0.370", "Si 1.114 -0.390 2.079", "Ge 1.504 1.040 -1.581", "H -2.817 0.732 1.342", "H -2.616 1.566 -0.925", "H -1.513 2.725 0.894", "H 2.272 -1.282 1.822", "H 1.592 0.880 2.681", "H 0.175 -1.057 3.017", "H 0.736 1.273 -2.895", "H 2.679 0.077 -1.828", "H 2.037 2.382 -1.048"], "the reactants' complex": ["F 0.925 0.691 1.736", "Si 1.070 -0.597 0.781", "F 1.982 -1.542 1.754", "F 2.162 -0.259 -0.352", "Si -0.788 -1.869 0.237", "Si -0.353 -4.062 0.948", "Si -1.117 -1.748 -2.080", "Ge -2.659 -0.987 1.443", "F -0.229 0.860 -0.636", "F -1.278 2.673 0.389", "O 1.466 2.040 -2.297", "O 0.903 4.211 1.282", "O 2.970 3.111 -0.257", "H -1.494 -4.946 0.590", "H 0.875 -4.596 0.301", "H -0.167 -4.109 2.422", "H -2.118 -0.708 -2.423", "H -1.620 -3.057 -2.578", "H 0.161 -1.453 -2.776", "H -3.206 0.273 0.748", "H -2.251 -0.633 2.886", "H -3.775 -2.050 1.495", "H -0.829 1.859 -0.053", "H 0.965 2.729 -2.758", "H 0.801 1.572 -1.734", "H 0.121 3.699 0.998", "H 1.646 3.822 0.767", "H 3.366 2.347 0.188", "H 2.470 2.727 -1.020"], "held point 1": ["F 1.031 1.779 -0.353", "Si 0.486 0.737 -1.450", "F 1.385 1.124 -2.742", "F -0.965 1.269 -1.887", "Si 0.724 -1.519 -0.985", "Si -1.406 -2.500 -0.955", "Si 2.055 -2.397 -2.706", "Ge 1.849 -1.721 1.122", "F -1.078 0.085 0.712", "F -3.205 0.960 0.547", "O 0.048 1.165 2.833", "O -0.069 3.698 1.773", "O -2.726 3.686 0.850", "H -2.413 -1.604 -1.577", "H -1.372 -3.766 -1.738", "H -1.814 -2.826 0.433", "H 1.408 -2.201 -4.030", "H 2.249 -3.855 -2.486", "H 3.389 -1.741 -2.728", "H 0.841 -2.104 2.221", "H 2.926 -2.821 1.026", "H 2.531 -0.394 1.505", "H -0.347 0.701 2.051", "H 0.459 3.609 0.964", "H 0.961 0.842 2.875", "H -2.231 0.547 0.609", "H -2.928 2.736 0.736", "H -1.797 3.701 1.175", "H 0.011 2.810 2.204"], "intermediate 1": ["F -1.991 -1.863 0.150", "Si -2.196 -0.362 -0.523", "F -3.509 -0.288 -1.504", "F -3.149 0.084 0.820", "Si -0.775 1.472 -0.178", "Si 0.922 0.911 1.338", "Si -2.003 3.224 0.775", "Ge 0.253 2.212 -2.207", "F -1.247 -0.904 -1.870", "F 4.096 -2.343 1.274", "O 2.011 -3.099 0.304", "O -0.104 -2.802 2.002", "O 1.377 -1.675 -1.921", "H 0.356 0.266 2.554", "H 1.651 2.136 1.765", "H 1.904 -0.022 0.729", "H -1.210 4.483 0.788", "H -3.249 3.480 0.003", "H -2.385 2.911 2.178", "H 1.387 1.261 -2.646", "H -0.778 2.282 -3.355", "H 0.863 3.621 -2.034", "H 1.259 -2.976 0.938", "H -0.815 -2.444 1.439", "H 1.777 -2.561 -0.498", "H 3.213 -2.644 0.868", "H 0.433 -1.411 -1.906", "H 1.858 -0.833 -1.956", "H 0.050 -2.117 2.671"], "saddle 1": ["F -1.581 0.407 -0.133", "Si -0.358 1.380 0.603", "F 0.977 2.316 1.063", "F -1.355 1.928 1.809", "Si 0.618 -0.566 1.532", "Si 0.122 -2.538 0.377", "Si -0.233 -0.859 3.697", "Ge 2.991 -0.422 1.781", "F 1.045 0.706 -1.208", "F -0.725 2.557 -0.541", "O -0.981 2.966 -3.258", "O -0.021 0.455 -3.302", "O -2.187 -0.877 -2.457", "H 0.794 -3.717 0.995", "H 0.559 -2.476 -1.044", "H -1.342 -2.816 0.381", "H -1.715 -1.014 3.680", "H 0.078 0.316 4.560", "H 0.326 -2.062 4.377", "H 3.699 -0.139 0.437", "H 3.388 0.713 2.754", "H 3.597 -1.730 2.345", "H -0.813 -0.120 -3.110", "H 0.563 0.577 -2.179", "H -0.981 2.929 -2.280", "H -1.912 3.066 -3.508", "H -2.096 -1.837 -2.355", "H -2.054 -0.507 -1.559", "H -0.401 1.363 -3.455"], "intermediate 2": ["F 1.761 -1.358 -1.726", "Si 0.206 -0.853 -1.242", "F -0.408 -2.437 -1.407", "F 0.769 0.799 -1.141", "Si 0.675 -1.150 1.106", "Si -0.392 -3.000 2.063", "Si 2.945 -1.435 1.600", "Ge -0.007 0.707 2.458", "F -0.203 -0.539 -2.892", "F -1.430 -0.301 -0.811", "O -1.549 1.565 -3.857", "O -0.287 3.153 -0.462", "O -2.317 1.982 -1.464", "H -0.168 -3.125 3.534", "H 0.072 -4.281 1.455", "H -1.869 -2.943 1.864", "H 3.234 -1.533 3.061", "H 3.494 -2.674 0.976", "H 3.760 -0.298 1.083", "H 0.113 0.449 3.982", "H 0.832 1.979 2.173", "H -1.483 1.101 2.201", "H -2.071 1.939 -2.468", "H -0.322 3.259 0.502", "H -0.984 0.797 -3.602", "H -0.938 2.235 -4.204", "H -2.070 1.056 -1.143", "H -1.596 2.576 -1.028", "H 0.235 2.330 -0.611"], "saddle 2": ["F -2.035 1.767 0.359", "Si -2.685 0.775 -0.830", "F -2.821 -0.466 -1.918", "F -1.712 1.586 -1.931", "Si -0.081 -1.023 0.179", "Si -0.745 -3.260 0.447", "Si -0.086 -0.435 2.452", "Ge 2.297 -1.477 0.093", "F -3.255 -0.220 0.367", "F -4.065 1.592 -1.135", "O 0.756 0.693 -2.627", "O 2.089 2.174 -1.096", "O 0.380 3.034 0.542", "H -0.047 -4.056 1.508", "H -0.560 -4.055 -0.809", "H -2.201 -3.383 0.769", "H -1.464 -0.332 3.022", "H 0.536 0.907 2.687", "H 0.646 -1.358 3.378", "H 2.762 -2.083 -1.264", "H 3.161 -0.184 0.240", "H 2.884 -2.439 1.172", "H 1.562 1.567 -1.781", "H 2.698 1.580 -0.615", "H 0.504 0.007 -1.961", "H -0.090 1.172 -2.732", "H -0.475 2.562 0.432", "H 0.662 2.831 1.449", "H 1.386 2.524 -0.398"], "intermediate 3": ["F -1.332 2.407 0.481", "Si -2.795 2.085 -0.173", "F -3.301 0.556 -0.374", "F -2.053 2.015 -1.709", "Si 0.197 -1.453 0.156", "Si 0.562 -3.773 0.173", "Si -1.222 -1.322 2.021", "Ge 2.247 -0.789 1.230", "F -3.502 2.157 1.333", "F -3.711 3.319 -0.701", "O -0.264 0.214 -2.456", "O 1.893 1.547 -2.497", "O 1.439 2.734 -0.114", "H 1.655 -4.180 -0.763", "H -0.644 -4.537 -0.272", "H 0.938 -4.363 1.497", "H -2.576 -1.890 1.742", "H -1.456 0.085 2.460", "H -0.737 -2.040 3.242", "H 3.467 -0.822 0.266", "H 2.204 0.679 1.754", "H 2.692 -1.621 2.469", "H 0.632 0.742 -2.526", "H 2.660 0.958 -2.418", "H -0.155 -0.405 -1.576", "H -0.963 0.880 -2.226", "H 0.478 2.638 0.021", "H 1.832 2.174 0.577", "H 1.814 2.004 -1.616"], "saddle 3": ["F -0.404 -1.838 2.642", "Si 1.221 -1.811 2.853", "F 1.274 -0.319 2.060", "F 2.231 -2.425 1.736", "Si -0.171 0.715 -1.619", "Si -0.833 1.173 -3.824", "Si 2.164 0.750 -1.853", "Ge -0.583 -1.656 -1.531", "F 1.142 -3.291 3.622", "F 1.831 -1.117 4.192", "O 0.298 2.170 2.615", "O -2.628 -0.484 1.523", "O -1.622 1.864 0.845", "H -0.551 2.588 -4.214", "H -0.176 0.327 -4.867", "H -2.303 0.984 -4.016", "H 2.675 2.129 -2.122", "H 2.699 -0.102 -2.959", "H 2.860 0.290 -0.613", "H -0.182 -2.466 -2.796", "H 0.143 -2.350 -0.350", "H -2.093 -1.959 -1.313", "H 0.952 2.842 2.365", "H -2.820 -0.941 0.687", "H 0.750 1.310 2.488", "H -0.899 2.053 1.528", "H -1.046 1.530 -0.121", "H -2.060 1.004 1.143", "H -1.869 -0.970 1.898"], "the products' complex": ["F 0.618 -3.552 -1.392", "Si 1.218 -2.114 -2.032", "F 1.601 -0.589 -2.642", "F 1.365 -1.492 -0.440", "Si -0.333 1.495 0.868", "Si 1.990 1.252 1.111", "Si -1.112 2.890 2.584", "Ge -0.871 2.493 -1.238", "F 2.812 -2.636 -2.017", "F 0.964 -2.688 -3.599", "O -2.071 -2.326 -0.037", "O 0.044 -2.518 1.681", "O -0.599 -1.517 -2.026", "H 2.691 1.114 -0.189", "H 2.326 0.098 1.984", "H 2.510 2.483 1.769", "H -0.498 4.238 2.451", "H -2.591 3.044 2.527", "H -0.753 2.349 3.923", "H -0.652 1.503 -2.404", "H -2.346 2.946 -1.277", "H 0.019 3.726 -1.495", "H -2.679 -1.626 0.244", "H -1.024 0.184 0.965", "H 0.039 -1.843 2.377", "H 0.619 -2.149 0.976", "H -1.405 -2.401 0.694", "H -1.186 -1.813 -1.250", "H -0.694 -0.553 -2.114"], "intermediate 4": ["F 1.256 0.499 1.030", "Si 0.938 -1.007 0.266", "F 2.500 -0.989 -0.396", "F 0.756 -2.635 -0.186", "Si -0.121 -0.065 -1.648", "Si -1.175 -1.692 -2.959", "Si 1.377 1.045 -3.063", "Ge -1.818 1.536 -1.108", "F -0.560 -1.113 1.137", "F 1.066 -0.736 4.219", "O -1.011 0.117 3.462", "O -0.183 2.405 2.332", "O 1.777 -1.751 1.884", "H -0.196 -2.690 -3.476", "H -1.877 -1.121 -4.144", "H -2.193 -2.445 -2.174", "H 0.703 1.728 -4.204", "H 2.375 0.106 -3.649", "H 2.140 2.090 -2.323", "H -2.815 0.990 -0.057", "H -1.220 2.838 -0.520", "H -2.656 1.958 -2.340", "H -0.827 2.825 1.740", "H 0.113 -0.325 3.932", "H -0.828 1.051 3.165", "H -1.054 -0.375 2.609", "H 0.352 1.826 1.748", "H 1.528 -1.361 2.765", "H 1.653 -2.711 1.958"]}, "notes_on_the_results": {"doubts": ["The highest point of the climb is held point 1, and no saddle, so the barrier is only a rough one."]}, "run_times": ["search by a learned potential (OrbMol-v2) plus a model of solvation (29 atoms): 749 s on 32 vCPUs (Intel Xeon).", "convergence of saddles, with the descents to their ends, by B3LYP-D4 in C-PCM water, in PySCF, 18 runs (29 atoms): 593 to 2,399 s each on 16 vCPUs (AMD EPYC, Intel Xeon).", "relaxation of the lowest candidates by B3LYP-D4 in C-PCM water, in PySCF, 6 runs (29 atoms): 698 to 1,094 s each on 16 vCPUs (AMD EPYC, Intel Xeon).", "vibrations by B3LYP-D4 in C-PCM water, in PySCF, 11 runs (29 atoms): 846 to 1,406 s each on 32 vCPUs (AMD EPYC, Intel Xeon).", "def2-TZVPD single points in PySCF, in four functionals in SMD water, and in ωB97M-V also in C-PCM and a vacuum, 14 runs (29 atoms): 868 to 1,167 s each on 8 vCPUs (AMD EPYC, Intel Xeon).", "search by a learned potential (OrbMol-v2) plus a model of solvation, 5 runs (12 to 29 atoms): 31 to 1,517 s each on 16 vCPUs (AMD EPYC).", "relaxed scan of a bond by B3LYP-D4 in C-PCM water, in PySCF (29 atoms): 803 s on 16 vCPUs (AMD EPYC).", "relaxation of the lowest candidates by B3LYP-D4 in C-PCM water, in PySCF (17 atoms): 64 s on 8 vCPUs (AMD EPYC).", "vibrations by B3LYP-D4 in C-PCM water, in PySCF, 2 runs (14 to 17 atoms): 124 to 302 s each on 16 vCPUs (AMD EPYC).", "relaxation of the lowest candidates by B3LYP-D4 in C-PCM water, in PySCF, 7 runs (2 to 14 atoms): 12 to 144 s each on 4 vCPUs (AMD EPYC, Intel Xeon).", "vibrations by B3LYP-D4 in C-PCM water, in PySCF, 5 runs (2 to 12 atoms): 7 to 189 s each on 4 vCPUs (AMD EPYC, Intel Xeon).", "def2-TZVPD single points in PySCF, in four functionals in SMD water, and in ωB97M-V also in C-PCM and a vacuum, 6 runs (2 to 17 atoms): 11 to 297 s each on 4 vCPUs (AMD EPYC, Intel Xeon).", "search by a learned potential (OrbMol-v2) plus a model of solvation, 2 runs (2 to 5 atoms): 11 to 22 s each on 4 vCPUs (AMD EPYC, Intel Xeon)."]}